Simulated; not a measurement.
{"formula": "Ba3Pt3In", "space_group": "C2/m", "property": "Bader charges", "method": {"name": "r²SCAN, with Bader's analysis of the density", "program": "our DFT code", "known_error": "In our tests on over 100 crystals, our DFT code's and VASP's mean charges of an element differed by 0.01 e in the median, and by about 0.3 e at most, in perchlorates, where our DFT code's match a calculation with all the electrons."}, "notes": ["Sites are numbered by element in the order of the structure's list, and are given only where an element's atoms differ by 0.05 e or more.", "A Bader charge is not an oxidation state: in a salt it's usually smaller, and in an alloy it also counts how the atoms share the space.", "Our own script averages the atoms' charges, and gives any maximum of the density on a bond between two like atoms of a non-metal or metalloid to those atoms.", "Electrons between the atoms, as in an electride, count as an atom's unless the density has a maximum there.", "The values leave out spin–orbit coupling."], "structure": {"cell": {"a": 12.28, "b": 4.535, "c": 15.711, "beta": 112.2}, "sites": [["Ba", "4i", 0.0114, 0, 0.3716], ["Ba", "4i", 0.1011, 0, 0.9259], ["Ba", "4i", 0.2375, 0, 0.2264], ["Pt", "4i", 0.3791, 0, 0.4652], ["Pt", "4i", 0.3895, 0, 0.9227], ["Pt", "4i", 0.4452, 0, 0.761], ["In", "4i", 0.2595, 0, 0.5856]], "relaxed_in": "r²SCAN", "starting_structure": "a calculated one from the Alexandria database"}, "values": {"mean_charges_e": {"Ba": 1.21, "Pt": -1.33, "In": 0.36}, "charges_of_unlike_sites_e": {"Pt1": -1.25, "Pt2": -1.34, "Pt3": -1.41}, "mean_basin_volumes_Å3": {"Ba": 27.9, "Pt": 32.3, "In": 22.1}}, "ground_state": {"method": "r²SCAN", "program": "our DFT code", "energy_above_hull_meV_per_atom": 42, "magnetic_order": "none"}, "run_times": {"this_property": ["Our DFT code, r²SCAN single point with Bader charges (14 atoms, 288 k-points): 30 s on 16 vCPUs (Intel Xeon)."]}}